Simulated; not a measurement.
{"formula": "In2Sn2S5", "space_group": "C2/m", "property": "phonon spectrum", "method": {"name": "harmonic phonons by finite displacements in r²SCAN+rVV10", "program": "Our DFT code for the forces and phonopy 4.13 for the interpolation, with our own scripts for the force constants and sums", "known_error": "In our tests of r²SCAN, 11 of 136 crystals with a measured structure had an imaginary mode, and in 7 crystals whose lowest mode was at 20i to 73i cm⁻¹, VASP's lay within 9 cm⁻¹ of it."}, "notes": ["The band gap in r²SCAN+rVV10 is too small for Born charges, so the LO–TO splitting is left out near Γ, and the top of each band of modes may be too low. So may the highest frequency, and any gap between the bands may be too wide or not be real.", "The zone's boundary is listed only where a wave doubles the cell.", "A negative frequency is an imaginary one.", "Wavevectors q are in the reciprocal axes of the conventional cell.", "The values leave out spin–orbit coupling."], "caution": "Some of these results are doubtful; see the notes after them.", "values": {"has_imaginary_modes": null, "highest_frequency_cm-1": 359, "optical_frequencies_at_gamma_cm-1": [40, 41, 55, 56, 62, 66, 92, 95, 97, 98, 143, 167, 183, 188, 193, 202, 258, 260, 274, 291, 300, 303, 337, 340], "frequencies_at_zone_boundary_cm-1": {"q = (1/2, 1/2, 1/2)": [-7, 31, 53, 59, 67, 68, 73, 76, 83, 95, 103, 104, 124, 127, 186, 191, 198, 206, 226, 249, 263, 267, 269, 323, 326, 327, 334], "q = (0, 0, 1/2)": [23, 26, 45, 47, 53, 59, 70, 88, 88, 97, 100, 110, 110, 138, 164, 182, 191, 192, 221, 257, 263, 264, 291, 304, 306, 342, 359], "q = (1, 0, 0)": [26, 32, 34, 34, 48, 53, 58, 62, 66, 93, 93, 97, 101, 146, 182, 186, 190, 199, 244, 249, 269, 273, 293, 302, 304, 339, 344], "q = (1/2, 1/2, 0)": [26, 31, 56, 67, 69, 72, 87, 87, 90, 103, 107, 111, 126, 132, 181, 184, 204, 211, 220, 242, 263, 266, 267, 316, 320, 342, 346], "q = (1, 0, 1/2)": [31, 34, 40, 41, 50, 64, 64, 78, 88, 91, 98, 113, 125, 144, 178, 185, 190, 194, 196, 241, 275, 277, 293, 302, 306, 349, 351]}, "dispersion_cm-1": {"(ζ, 0, 0)": {"ζ = 0": [0, 0, 0, 40, 41, 55, 56, 62, 66, 92, 95, 97, 98, 143, 167, 183, 188, 193, 202, 258, 260, 274, 291, 300, 303, 337, 340], "ζ = 1/2*": [19, 20, 29, 39, 45, 53, 56, 64, 64, 84, 97, 98, 106, 143, 180, 183, 189, 200, 213, 253, 265, 275, 292, 302, 303, 337, 342], "ζ = 1": [26, 32, 34, 34, 48, 53, 58, 62, 66, 93, 93, 97, 101, 146, 182, 186, 190, 199, 244, 249, 269, 273, 293, 302, 304, 339, 344]}, "(0, ζ, 0)": {"ζ = 0": [0, 0, 0, 40, 41, 55, 56, 62, 66, 92, 95, 97, 98, 143, 167, 183, 188, 193, 202, 258, 260, 274, 291, 300, 303, 337, 340], "ζ = 1/2*": [27, 31, 58, 68, 68, 69, 86, 89, 90, 105, 105, 112, 124, 134, 181, 184, 204, 213, 216, 247, 259, 266, 267, 316, 320, 343, 346], "ζ = 1": [26, 32, 34, 34, 48, 53, 58, 62, 66, 93, 93, 97, 101, 146, 182, 186, 190, 199, 244, 249, 269, 273, 293, 302, 304, 339, 344]}, "(0, 0, ζ)": {"ζ = 0": [0, 0, 0, 40, 41, 55, 56, 62, 66, 92, 95, 97, 98, 143, 167, 183, 188, 193, 202, 258, 260, 274, 291, 300, 303, 337, 340], "ζ = 1/4*": [20, 23, 43, 45, 49, 53, 57, 67, 78, 92, 97, 104, 115, 144, 170, 183, 190, 190, 201, 258, 264, 268, 291, 303, 304, 340, 350], "ζ = 1/2": [23, 26, 45, 47, 53, 59, 70, 88, 88, 97, 100, 110, 110, 138, 164, 182, 191, 192, 221, 257, 263, 264, 291, 304, 306, 342, 359]}}, "density_of_states": {"bin_width_cm-1": 20, "percent_of_modes": [2, 6, 7, 11, 9, 9, 5, 1, 2, 11, 4, 2, 5, 7, 3, 5, 6, 3], "percent_imaginary": 1.0}, "mean_frequency_cm-1": null, "zero_point_energy_meV_per_atom": null, "vibrational_entropy_J_per_K_mol_atoms": null, "isochoric_heat_capacity_J_per_K_mol_atoms": null}, "structure": {"cell": {"a": 17.061, "b": 4.065, "c": 6.538, "beta": 96.12}, "sites": [["In", "4i", 0.1412, 0, 0.8843], ["Sn", "4i", 0.441, 0, 0.672], ["S", "2a", 0, 0, 0], ["S", "4i", 0.1431, 0, 0.516], ["S", "4i", 0.3213, 0, 0.9053]], "relaxed_in": "r²SCAN+rVV10", "starting_structure": "a calculated one from the Alexandria database"}, "ground_state": {"method": "r²SCAN+rVV10", "program": "our DFT code", "energy_above_hull_meV_per_atom": 85, "magnetic_order": "none"}, "notes_on_the_results": {"notes": ["The force constants are from frozen waves at 6 distinct wavevectors, on a superlattice that is at least 8 Å across. The softest waves were calculated again with more k-points. One more wave was calculated, where the interpolation was imaginary. One further wave was calculated apart, and the interpolation doesn't use it.", "With so small a gap the electrons are smeared by 0.15 eV, as a metal's are, which can put some of them across it.", "It isn't settled whether any mode is imaginary. The lowest calculated mode is 7i cm⁻¹ at q = (1/2, 1/2, 1/2). That mode's stiffness is within the calculation's noise of zero. It has 61% of its kinetic energy on Sn, 21% on In and 18% on S. S moves furthest.", "The sums over the modes don't count as values, since they need every mode to be real, which is in doubt. With every imaginary mode, which is 1.0% of all, taken as a real one of the same size, the sums over the zone give a mean frequency of 164 cm⁻¹, a zero-point energy of 30.4 meV per atom, and at 298 K an entropy of 38.3 and a heat capacity of 23.3 J/(K·mol of atoms). The lowest gap in the spectrum runs from 150 to 164 cm⁻¹.", "The dispersion's lines are in the reciprocal axes of the conventional cell, and run from Γ up to the wave that doubles the primitive cell. A point with * is interpolated, which is least sure for the lowest branches, and can make a real mode imaginary. On a superlattice under 10 Å across, a low mode with * can be off by half or more, as one was in our test of HfVGe. Here the interpolation may well make the lowest modes too soft. Without the LO–TO splitting, its longitudinal modes may be too low at ζ = 0, and any interpolated point is less sure.", "The remaining notes are on the crystal's structure and ground state.", "In r²SCAN+rVV10, a gap as narrow as this crystal's is often half the real one, or less."]}, "run_times": {"this_property": ["Our DFT code, r²SCAN+rVV10 single point, 183 runs: from 9 s (9 atoms, 288 k-points) to 3.2 min (72 atoms, 40 k-points) on 16 vCPUs (AMD EPYC), summing to 2.4 h.", "phonopy, phonon spectrum and thermal properties from given force constants (9 atoms): 1 s on 4 vCPUs (AMD EPYC).", "phonopy, phonon density of states from given force constants (9 atoms): 2 s on 4 vCPUs (AMD EPYC).", "phonopy, phonon dispersion from given force constants (9 atoms): 2 s on 4 vCPUs (AMD EPYC).", "Together these used 38 vCPU-hours."]}}